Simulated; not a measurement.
{"formula": "C15H15N3OS", "space_group": "P-1", "property": "electric field gradients and quadrupole couplings", "method": {"name": "r²SCAN+rVV10", "program": "dft", "known_error": "In our tests on 74 crystals, 83 quadrupole couplings of various elements lay typically 10% from the measured ones, and within 25% four times in five, though small ones can be far off."}, "notes": ["The gradients are for atoms at rest. Vzz is the tensor's principal value of largest size. A coupling is the size of eQVzz/h, for the isotope's tabulated quadrupole moment Q (Stone, IAEA, INDC(NDS)-0833, 2021). A site's number counts its element's sites in the structure's order.", "Our tests had no ²H, and no ¹⁴N in a molecule. Where water or a CH₃, NH₃ or NH₄ group turns, a measured coupling is an average, and can be far smaller.", "The remaining notes are on the crystal's structure and ground state.", "In a crystal of molecules, the gap in r²SCAN+rVV10 was typically 35 to 45% narrower than by G₀W₀ in our tests."], "caution": "Some of these results are doubtful; see the notes after them.", "structure": {"cell": {"a": 5.483, "b": 10.448, "c": 12.047, "alpha": 72.72, "beta": 86.05, "gamma": 86.81}, "sites": [["C", "2i", 0.0048, 0.4492, 0.1547], ["C", "2i", 0.0545, 0.6557, 0.2538], ["C", "2i", 0.1332, 0.4345, 0.7064], ["C", "2i", 0.1591, 0.5365, 0.7558], ["C", "2i", 0.1895, 0.5391, 0.1141], ["C", "2i", 0.2192, 0.6456, 0.1602], ["C", "2i", 0.2656, 0.8321, 0.5205], ["C", "2i", 0.2674, 0.9058, 0.599], ["C", "2i", 0.3078, 0.9967, 0.8183], ["C", "2i", 0.3356, 0.1941, 0.3434], ["C", "2i", 0.3383, 0.2667, 0.4232], ["C", "2i", 0.4157, 0.7389, 0.1137], ["C", "2i", 0.4287, 0.2694, 0.9909], ["C", "2i", 0.4625, 0.7463, 0.5085], ["C", "2i", 0.4672, 0.8923, 0.6676], ["H", "2i", 0.0124, 0.6324, 0.8822], ["H", "2i", 0.1096, 0.8412, 0.4679], ["H", "2i", 0.1173, 0.9749, 0.6065], ["H", "2i", 0.2157, 0.8033, 0.2682], ["H", "2i", 0.1804, 0.2033, 0.29], ["H", "2i", 0.1841, 0.3338, 0.4308], ["H", "2i", 0.2271, 0.1045, 0.9308], ["H", "2i", 0.2565, 0.4225, 0.6355], ["H", "2i", 0.306, 0.6056, 0.7242], ["H", "2i", 0.2614, 0.3304, 0.9648], ["H", "2i", 0.3144, 0.5266, 0.0443], ["H", "2i", 0.3465, 0.9977, 0.2505], ["H", "2i", 0.3751, 0.1699, 0.0434], ["H", "2i", 0.4578, 0.6901, 0.4463], ["H", "2i", 0.4749, 0.6886, 0.953], ["O", "2i", 0.0716, 0.751, 0.3067], ["N", "2i", 0.3561, 0.0911, 0.8699], ["N", "2i", 0.4523, 0.8265, 0.1679], ["N", "2i", 0.4833, 0.9722, 0.7428], ["S", "2i", 0.0463, 0.9137, 0.8588]], "relaxed_in": "r²SCAN+rVV10", "starting_structure": "a measured one from the Crystallography Open Database"}, "values": {"sites": {"C1": {"Vzz_1e21_V_per_m2": 2.46, "asymmetry": 0.04}, "C2": {"Vzz_1e21_V_per_m2": -3.38, "asymmetry": 0.18}, "C3": {"Vzz_1e21_V_per_m2": 1.98, "asymmetry": 0.43}, "C4": {"Vzz_1e21_V_per_m2": 3.48, "asymmetry": 0.05}, "C5": {"Vzz_1e21_V_per_m2": 2.9, "asymmetry": 0.29}, "C6": {"Vzz_1e21_V_per_m2": 1.33, "asymmetry": 0.85}, "C7": {"Vzz_1e21_V_per_m2": 3.0, "asymmetry": 0.06}, "C8": {"Vzz_1e21_V_per_m2": 2.63, "asymmetry": 0.23}, "C9": {"Vzz_1e21_V_per_m2": 2.12, "asymmetry": 0.87}, "C10": {"Vzz_1e21_V_per_m2": 2.63, "asymmetry": 0.21}, "C11": {"Vzz_1e21_V_per_m2": 3.03, "asymmetry": 0.09}, "C12": {"Vzz_1e21_V_per_m2": 2.62, "asymmetry": 0.47}, "C13": {"Vzz_1e21_V_per_m2": 0.86, "asymmetry": 0.5}, "C14": {"Vzz_1e21_V_per_m2": 2.77, "asymmetry": 0.17}, "C15": {"Vzz_1e21_V_per_m2": -3.11, "asymmetry": 0.22}, "H1": {"Vzz_1e21_V_per_m2": 2.85, "asymmetry": 0.07, "isotope": "2H", "quadrupole_coupling_size_MHz": 0.197, "highest_NQR_line_MHz": 0.151}, "H2": {"Vzz_1e21_V_per_m2": 2.87, "asymmetry": 0.05, "isotope": "2H", "quadrupole_coupling_size_MHz": 0.198, "highest_NQR_line_MHz": 0.151}, "H3": {"Vzz_1e21_V_per_m2": 2.93, "asymmetry": 0.07, "isotope": "2H", "quadrupole_coupling_size_MHz": 0.203, "highest_NQR_line_MHz": 0.155}, "H4": {"Vzz_1e21_V_per_m2": 2.86, "asymmetry": 0.22, "isotope": "2H", "quadrupole_coupling_size_MHz": 0.198, "highest_NQR_line_MHz": 0.159}, "H5": {"Vzz_1e21_V_per_m2": 2.8, "asymmetry": 0.07, "isotope": "2H", "quadrupole_coupling_size_MHz": 0.193, "highest_NQR_line_MHz": 0.148}, "H6": {"Vzz_1e21_V_per_m2": 2.86, "asymmetry": 0.06, "isotope": "2H", "quadrupole_coupling_size_MHz": 0.198, "highest_NQR_line_MHz": 0.151}, "H7": {"Vzz_1e21_V_per_m2": 3.28, "asymmetry": 0.2, "isotope": "2H", "quadrupole_coupling_size_MHz": 0.226, "highest_NQR_line_MHz": 0.181}, "H8": {"Vzz_1e21_V_per_m2": 2.94, "asymmetry": 0.07, "isotope": "2H", "quadrupole_coupling_size_MHz": 0.203, "highest_NQR_line_MHz": 0.156}, "H9": {"Vzz_1e21_V_per_m2": 2.85, "asymmetry": 0.05, "isotope": "2H", "quadrupole_coupling_size_MHz": 0.197, "highest_NQR_line_MHz": 0.15}, "H10": {"Vzz_1e21_V_per_m2": 2.7, "asymmetry": 0.02, "isotope": "2H", "quadrupole_coupling_size_MHz": 0.186, "highest_NQR_line_MHz": 0.141}, "H11": {"Vzz_1e21_V_per_m2": 2.95, "asymmetry": 0.07, "isotope": "2H", "quadrupole_coupling_size_MHz": 0.204, "highest_NQR_line_MHz": 0.156}, "H12": {"Vzz_1e21_V_per_m2": 3.36, "asymmetry": 0.19, "isotope": "2H", "quadrupole_coupling_size_MHz": 0.232, "highest_NQR_line_MHz": 0.185}, "H13": {"Vzz_1e21_V_per_m2": 2.8, "asymmetry": 0.04, "isotope": "2H", "quadrupole_coupling_size_MHz": 0.193, "highest_NQR_line_MHz": 0.147}, "H14": {"Vzz_1e21_V_per_m2": 2.92, "asymmetry": 0.06, "isotope": "2H", "quadrupole_coupling_size_MHz": 0.202, "highest_NQR_line_MHz": 0.155}, "H15": {"Vzz_1e21_V_per_m2": 2.84, "asymmetry": 0.03, "isotope": "2H", "quadrupole_coupling_size_MHz": 0.196, "highest_NQR_line_MHz": 0.149}, "O": {"Vzz_1e21_V_per_m2": 13.8, "asymmetry": 0.58, "isotope": "17O", "quadrupole_coupling_size_MHz": 8.54, "highest_NQR_line_MHz": 2.42}, "N1": {"Vzz_1e21_V_per_m2": -9.34, "asymmetry": 0.56, "Vzz_axis": "at 88° to the line to its nearest atom, an H", "isotope": "14N", "quadrupole_coupling_size_MHz": 4.62, "highest_NQR_line_MHz": 4.11}, "N2": {"Vzz_1e21_V_per_m2": -8.7, "asymmetry": 0.87, "Vzz_axis": "at 43° to its shortest bond (to C)", "isotope": "14N", "quadrupole_coupling_size_MHz": 4.3, "highest_NQR_line_MHz": 4.16}, "N3": {"Vzz_1e21_V_per_m2": -8.16, "asymmetry": 0.26, "Vzz_axis": "at 88° to the line to its nearest atom, an H", "isotope": "14N", "quadrupole_coupling_size_MHz": 4.03, "highest_NQR_line_MHz": 3.28}, "S": {"Vzz_1e21_V_per_m2": 21.5, "asymmetry": 0.65, "isotope": "33S", "quadrupole_coupling_size_MHz": 36.1, "highest_NQR_line_MHz": 19.3}}}, "ground_state": {"method": "r²SCAN+rVV10", "program": "dft", "energy_above_hull_meV_per_atom": 207, "magnetic_order": "none"}, "notes_on_the_results": {"notes": ["By Löwdin's projections, N1's p orbital along the axis of Vzz holds 1.59 electrons, and the two across it 1.17 each on average; N2's p orbital along the axis of Vzz holds 1.52 electrons, and the two across it 1.15 each on average; N3's p orbital along the axis of Vzz holds 1.60 electrons, and the two across it 1.23 each on average. These counts move charge from anions to cations, so they compare only between sites with like neighbours, and to about 0.03 electron. In our tests such counts followed large changes of a gradient, but not always those of about 10%.", "Where the asymmetry is near 1, Vzz's sign and axis say little."]}, "run_times": {"this_property": ["r²SCAN+rVV10 single point with electric field gradients (70 atoms, 63 k-points): 25 s on 16 vCPUs (AMD EPYC).", "r²SCAN+rVV10 single point (70 atoms, 63 k-points): 38 s on 16 vCPUs (AMD EPYC).", "Together these used 17 vCPU-minutes."]}}